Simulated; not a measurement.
{"formula": "YUPt6", "space_group": "P4/mmm", "property": "Bader charges", "method": {"name": "r²SCAN, with Bader's analysis of the density", "program": "our DFT code", "known_error": "In our tests on over 100 crystals, our DFT code's and VASP's mean charges of an element differed by 0.01 e in the median, and by about 0.3 e at most, in perchlorates, where our DFT code's match a calculation with all the electrons."}, "notes": ["Sites are numbered by element in the order of the structure's list, and are given only where an element's atoms differ by 0.05 e or more.", "A Bader charge is not an oxidation state: in a salt it's usually smaller, and in an alloy it also counts how the atoms share the space.", "Our own script averages the atoms' charges, and gives any maximum of the density on a bond between two like atoms of a non-metal or metalloid to those atoms.", "Electrons between the atoms, as in an electride, count as an atom's unless the density has a maximum there.", "The values leave out spin–orbit coupling.", "The remaining notes are on the crystal's structure and ground state.", "A partly filled 5f shell has several states in r²SCAN, and a calculation can end in one that is up to 0.1 eV per atom above the lowest, with another gap and another ranking of the magnetic orders. In our tests, r²SCAN's volumes for metals with moments on uranium ran from 4% too small to 7% too large.", "DFT can miss strong correlation in the 5f bands of uranium, so the real states at the Fermi level may be quite different.", "r²SCAN can give a metal moments that are too large, or that the real one lacks, and can choose the wrong order."], "caution": "The crystal's structure or ground state is in some doubt; see the notes after the results.", "values": {"mean_charges_e": {"Y": 1.81, "U": 1.8, "Pt": -0.6}, "charges_of_unlike_sites_e": {"Pt1": -0.65, "Pt2": -0.56, "Pt3": -0.6}, "mean_basin_volumes_Å3": {"Y": 12.4, "U": 16.3, "Pt": 18.5}}, "structure": {"cell": {"a": 4.121, "c": 8.234}, "sites": [["Y", "1a", 0, 0, 0], ["U", "1b", 0, 0, 0.5], ["Pt", "1c", 0.5, 0.5, 0], ["Pt", "1d", 0.5, 0.5, 0.5], ["Pt", "4i", 0, 0.5, 0.2522]], "relaxed_in": "r²SCAN", "starting_structure": "a calculated one from the Alexandria database"}, "ground_state": {"method": "r²SCAN", "program": "our DFT code", "energy_above_hull_meV_per_atom": 0, "magnetic_order": "ferromagnetic", "kind_of_order_is_decided_in_this_method": false}, "notes_on_the_results": {"notes": ["The remaining notes are on the crystal's structure and ground state.", "The ground state's moments on uranium are the spins alone, without the orbital moments that spin–orbit coupling brings. The real moments on uranium, and their order, may be quite different, and in many such metals they vanish.", "The magnetic order is undecided, since the states that were compared may fill their orbitals differently."]}, "run_times": {"this_property": ["Our DFT code, r²SCAN single point with Bader charges (8 atoms, 576 k-points, spin-polarised): 3.5 min on 4 vCPUs (Intel Xeon)."]}}